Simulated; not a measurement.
{"subject": "Diffusion of one Co adatom on Cu(110) under 3% of biaxial compression", "series": ["Adatoms on Cu(110) under 3% of biaxial compression, in which the adatom changes", "Co adatoms on Cu(110), under strain, in which the biaxial strain changes"], "substrate": "The cell has Cu₈₄ and one adatom, in 9.77 × 10.36 Å at 90°, and is 23.1 Å high. It was cut from the fcc crystal (a = 3.561 Å in r²SCAN+rVV10), with close-packed rows along x, and its lowest 36 atoms are held. The clean slab was relaxed in each semilocal method, also from one random shake, which found nothing lower by over 0.02 eV. No other reconstruction was tried, whatever the real face does.", "method": {"r²SCAN+rVV10": "Plane-wave PAW in the DFT code, with a cutoff of 510 eV (the middle of a smooth one), 3 × 3 k-points centred on Γ, Gaussian smearing of 0.15 eV extrapolated to zero, and a dipole correction. Spin is collinear, with a free moment. Each site and saddle is converged to 0.03 eV/Å on DFT's own forces, and each saddle's DFT curvature along its path is negative or nearly zero, unless a doubt says otherwise. Forces had an SCF tolerance of 1e-6 eV an atom, which is looser than the default. Each energy had the default, and the program's search for lower electronic states.", "PBEsol": "Converged in the same way at its own lattice constant (+0.1%), with a cutoff of 420 eV. r²SCAN+rVV10's points didn't give its barriers, so it had a search of its own, from those paths.", "RPBE": "Converged in the same way at its own lattice constant (+3.2%), with a cutoff of 420 eV. r²SCAN+rVV10's points didn't give its barriers, so it had a search of its own, from those paths.", "search": "The learned potential PET-OMat-S v1.0.0, corrected to this case's 23 r²SCAN+rVV10 points, proposed the structures. From 6 unlike places it found 2 sites and traced 4 paths between sites, and 3 exchanges with one surface atom, of which DFT followed the lowest if it came within about 0.6 eV of the hops. Every energy here is DFT's, but which sites a saddle joins, and the stability of each point in other directions, rest on that corrected potential.", "left_out": "The energies have no zero-point or thermal part, and no spin–orbit coupling. The cell is neutral, and the surface has no defects but those named."}, "known_errors": ["No measurement on a strained, capped, alloyed or partly covered metal was compared. Against 87 measured barriers on flat faces, mostly of metals, r²SCAN+rVV10's median error is 26% (0.08 eV), more often too high than too low, which misses our mark of 20%. Between cases that share an adatom or a substrate and differ by over 0.1 eV, it has the right order in 169 of 186 pairs, with a mean error of 47% of the mean difference. The measurements have errors too, and those of different laboratories sometimes differ severalfold. On the 67 that all three have, the median errors are 25% in r²SCAN+rVV10, 26% in PBEsol and 19% in RPBE.", "Against 26 measured adsorption energies of metal atoms, nearly all on metals, r²SCAN+rVV10's median error is 26% (0.53 eV; always guessing the measured median gives 15%), and it binds too strongly in 21. That misses our mark of 10%.", "A harder search from other starts, begun on another potential, was made for 24 random cases of this sort. It changed none of 31 barriers by over 0.03 eV, and 2 more had a value in only one of the searches. Rearranged structures are only met by chance, and it met one over 0.1 eV below the usual search's lowest in 1 of those cases. In one its lowest site was 1.6 eV (20%) higher.", "In 15 random cases on flat metals, two more layers with a finer k-mesh and more vacuum changed barriers by a mean of 0.01 eV (2% of their mean size) and at most 0.03 eV, and adsorption energies by a mean of 0.04 eV (1% or less of their mean size) and at most 0.14 eV. In 1 case the larger cell gave no barrier. In one more the two cells' lowest sites were unlike structures, 2.8 eV apart.", "In 11 random cases on flat metals, a wider cell changed barriers by a mean of 0.01 eV (3% of their mean size) and at most 0.07 eV, and adsorption energies by a mean of 0.04 eV (1% of their mean size) and at most 0.11 eV. In one more the two cells' lowest sites were unlike structures, 1.1 eV apart."], "meanings": "An adsorption energy is from the clean slab and the free atom, and is negative where the atom binds. A barrier for hopping is the highest saddle on the lowest route that was found from the adatom's lowest site to a copy of it, less that site's energy. A structure counts as rearranged, and not as a site, if an atom of the slab has left its place, or if the adatom lies over 2 Å below where it would touch the slab from above (by covalent radii). In an exchange the adatom takes a surface atom's place, and that atom becomes the adatom. Its barrier also counts from the lowest site.", "energies_eV": {"barrier for hopping, in the easiest direction": {"r²SCAN+rVV10": 0.223}, "barrier for hopping, in any other direction": {"r²SCAN+rVV10": 1.35, "PBEsol": 1.621, "RPBE": 1.21}, "barrier for exchange with a surface atom": {"r²SCAN+rVV10": 0.24, "PBEsol": 0.232, "RPBE": 0.188}, "adsorption energy": {"r²SCAN+rVV10": -3.75, "PBEsol": -4.136, "RPBE": -2.986}}, "not_found": ["The barrier for hopping in the easiest direction isn't given in PBEsol, as PBEsol's lowest route shares its saddle with a downhill exchange, so the atom may be trapped on the way. That route's top lies 0.23 eV above the site.", "The barrier for hopping in the easiest direction isn't given in RPBE, as RPBE's lowest route misses r²SCAN+rVV10's saddle, though it converged that at 0.19 eV. That route's top lies 0.32 eV above the site."], "agreement_between_methods": ["The adsorption energy spans 1.150 eV among these 3 methods, or 32% of their mean size.", "They agree on the sign of each energy that more than one of them gives."], "rates_per_second": {"about": "At 25, 100, 250 and 400 °C, for crossing one copy of that saddle from the site that its barrier counts from, by transition-state theory with no tunnelling or recrossing. Every method takes r²SCAN+rVV10's prefactors, which treat the adatom alone, on a held slab, as a quantum harmonic oscillator. The prefactors haven't been checked against measurements, and an error of 0.1 eV in a barrier changes a rate 49-fold at 25 °C and 5.6-fold at 400 °C.", "hopping, in the easiest direction": {"prefactor": "5.0e12, 5.0e12, 4.9e12, 4.9e12 (assumed to be that for hopping in any other direction, so these rates may be tenfold off or more)", "r²SCAN+rVV10": "8.6e8, 4.9e9, 3.5e10, 1.1e11"}, "hopping, in any other direction": {"prefactor": "5.0e12, 5.0e12, 4.9e12, 4.9e12 (from vibrations of 3.0, 5.3 and 5.6 THz at the site, and 3.3 and 5.6 THz across the saddle)", "r²SCAN+rVV10": "7.6e-11, 2.9e-6, 4.9e-1, 3.8e2", "PBEsol": "2.0e-15, 6.4e-10, 1.2e-3, 3.6e0", "RPBE": "1.8e-8, 2.3e-4, 1.1e1, 4.3e3", "fastest_over_slowest": "8.9e6, 3.6e5, 9.1e3, 1.2e3"}, "exchange with a surface atom": {"prefactor": "5.0e12, 5.0e12, 4.9e12, 4.9e12 (assumed to be that for hopping in any other direction, so these rates may be tenfold off or more)", "r²SCAN+rVV10": "4.4e8, 2.9e9, 2.4e10, 7.9e10", "PBEsol": "6.0e8, 3.7e9, 2.9e10, 9.0e10", "RPBE": "3.3e9, 1.4e10, 7.6e10, 1.9e11", "fastest_over_slowest": "7.6, 5, 3.2, 2.5"}}, "routes_in_r²SCAN+rVV10": {"barrier for hopping, in the easiest direction": "The route runs along the close-packed rows. On the corrected potential the route has 2 moves, of 1.3 and 1.4 Å, and advances by (2.4, 0.0) Å.", "barrier for hopping, in any other direction": "The route runs across the close-packed rows. On the corrected potential the route has 3 moves, of 1.3, 2.4 and 1.3 Å, and advances by (0.0, 3.5) Å.", "barrier for exchange with a surface atom": "On the corrected potential the Cu atom that is pushed out ends 4.3 Å from where the adatom was, across the close-packed rows."}, "sites_and_saddles_in_r²SCAN+rVV10": {"lowest site": {"place": "a hollow of the trough", "nearest_neighbours_A": "1 Cu at 2.37, 4 Cu at 2.44", "height_over_the_clean_slab's_outermost_atom_A": 1.14, "most_displaced_atom_of_the_slab": "Cu, by 0.09 Å", "adatom's_Bader_charge_e": 0.16, "adatom's_Hirshfeld_moment_muB": 2.08, "cell's_moment_muB": 2.2, "change_in_the_work_function_eV": -0.07, "atoms_around_the_adatom_A": "Co 0.00 0.00 0.00; Cu 0.00 0.00 -2.37; Cu 1.22 -1.80 -1.10; Cu -1.22 -1.80 -1.10; Cu -1.22 1.81 -1.10; Cu 1.22 1.81 -1.10; Cu 2.44 0.00 -2.28; Cu -2.44 0.00 -2.28"}, "saddle of the hop in the easiest direction": {"energy_over_the_lowest_site_eV": 0.223, "nearest_neighbours_A": "1 Cu at 2.35, 1 Cu at 2.38, 1 Cu at 2.39, 1 Cu at 2.49, 1 Cu at 2.62, 1 Cu at 2.79", "height_over_the_clean_slab's_outermost_atom_A": 0.94, "most_displaced_atom_of_the_slab": "Cu, by 0.94 Å, with its neighbours 1 Cu at 2.36, 1 Cu at 2.38, 1 Co at 2.39, 1 Cu at 2.48, 1 Cu at 2.54, 1 Cu at 2.64 Å", "adatom's_Bader_charge_e": 0.15, "adatom's_Hirshfeld_moment_muB": 2.09, "cell's_moment_muB": 2.16, "change_in_the_work_function_eV": 0.01, "adatom's_rough_share_of_the_motion_along_the_path": 0.44, "atoms_around_the_adatom_A": "Co 0.00 0.00 0.00; Cu -0.68 -0.25 -2.23; Cu 0.59 -2.13 -0.90; Cu 0.59 2.27 -0.45; Cu -1.78 1.50 -0.89; Cu 1.71 -0.19 -1.98; Cu -1.83 -1.92 -0.88; Cu 2.93 1.56 -0.86; Cu 3.00 -1.99 -0.90; Cu -3.12 -0.22 -2.11; Cu 0.55 1.47 -3.47; Cu -0.67 3.22 -2.22; Cu 0.56 -1.99 -3.44"}, "saddle of the hop in another direction": {"energy_over_the_lowest_site_eV": 1.35, "place": "a short bridge, on a row", "nearest_neighbours_A": "2 Cu at 2.34", "height_over_the_clean_slab's_outermost_atom_A": 2.01, "most_displaced_atom_of_the_slab": "Cu, by 0.03 Å", "adatom's_Bader_charge_e": 0.1, "adatom's_Hirshfeld_moment_muB": 2.27, "cell's_moment_muB": 2.33, "change_in_the_work_function_eV": -0.23, "adatom's_rough_share_of_the_motion_along_the_path": 0.97, "atoms_around_the_adatom_A": "Co 0.00 0.00 0.00; Cu 1.24 0.00 -1.98; Cu -1.24 0.00 -1.98; Cu 0.00 -1.72 -3.21; Cu 0.00 1.73 -3.21; Cu 1.22 -3.44 -2.00; Cu -1.22 -3.44 -2.00; Cu 1.22 3.44 -2.00; Cu -1.22 3.44 -2.00; Cu -3.66 0.00 -1.99; Cu 3.66 0.00 -1.99"}, "saddle of the exchange": {"energy_over_the_lowest_site_eV": 0.24, "nearest_neighbours_A": "1 Cu at 2.38, 1 Cu at 2.39, 1 Cu at 2.40, 1 Cu at 2.49, 1 Cu at 2.58, 1 Cu at 2.60", "height_over_the_clean_slab's_outermost_atom_A": 0.57, "most_displaced_atom_of_the_slab": "Cu, by 1.75 Å, with its neighbours 1 Cu at 2.34, 1 Cu at 2.37, 1 Co at 2.38, 1 Cu at 2.48, 1 Cu at 2.59 Å", "adatom's_Bader_charge_e": 0.18, "adatom's_Hirshfeld_moment_muB": 2.01, "cell's_moment_muB": 2.03, "change_in_the_work_function_eV": 0.06, "adatom's_rough_share_of_the_motion_along_the_path": 0.34, "atoms_around_the_adatom_A": "Co 0.00 0.00 0.00; Cu -0.56 -2.29 0.34; Cu 1.18 0.88 -1.88; Cu -1.29 0.84 -1.85; Cu 2.30 -0.79 -0.50; Cu -0.06 2.52 -0.54; Cu -2.41 -0.87 -0.50; Cu 1.10 -2.54 -1.63; Cu -0.06 -0.88 -3.10; Cu -1.30 -2.60 -1.85; Cu 2.38 2.51 -0.55; Cu -2.49 2.52 -0.55; Cu 2.36 -0.91 -3.08; Cu -0.06 2.60 -3.12; Cu -2.52 -0.88 -3.11; Cu 3.61 0.83 -1.78; Cu -3.72 0.81 -1.77"}, "end of the exchange": {"nearest_neighbours_A": "1 Cu at 2.44, 3 Cu at 2.46, 1 Cu at 2.47, 1 Cu at 2.50, 1 Cu at 2.54, 1 Cu at 2.61", "height_over_the_clean_slab's_outermost_atom_A": 0.1, "most_displaced_atom_of_the_slab": "Cu, by 2.44 Å, with its neighbours 1 Cu at 2.38, 2 Cu at 2.42, 1 Cu at 2.43, 1 Co at 2.44 Å", "place": "in the place of the atom that it pushed out", "adatom's_Bader_charge_e": 0.2, "adatom's_Hirshfeld_moment_muB": 1.97, "cell's_moment_muB": 2.01, "change_in_the_work_function_eV": 0.0, "atoms_around_the_adatom_A": "Co 0.00 0.00 0.00; Cu -1.27 -1.79 1.06; Cu 1.22 1.67 -1.32; Cu 2.45 -0.03 -0.10; Cu -1.23 1.67 -1.32; Cu -2.47 -0.01 -0.07; Cu 1.21 -1.78 -1.26; Cu -1.23 -1.79 -1.32; Cu 0.00 -0.06 -2.61; Cu 0.00 3.38 -0.10; Cu -0.01 -3.56 -0.05; Cu 2.44 -0.08 -2.62; Cu -2.45 -0.06 -2.62; Cu 2.44 3.39 -0.10; Cu -2.45 3.39 -0.10"}, "other site 1": {"energy_over_the_lowest_site_eV": 0.159, "nearest_neighbours_A": "1 Cu at 2.38, 1 Cu at 2.40, 2 Cu at 2.44, 1 Cu at 2.57, 1 Cu at 2.72", "height_over_the_clean_slab's_outermost_atom_A": 0.77, "most_displaced_atom_of_the_slab": "Cu, by 1.35 Å, with its neighbours 1 Co at 2.38, 1 Cu at 2.38, 1 Cu at 2.40, 1 Cu at 2.45, 1 Cu at 2.56, 1 Cu at 2.62 Å", "adatom's_Bader_charge_e": 0.17, "adatom's_Hirshfeld_moment_muB": 2.06, "cell's_moment_muB": 2.12, "change_in_the_work_function_eV": 0.04, "atoms_around_the_adatom_A": "Co 0.00 0.00 0.00; Cu 0.12 -2.37 -0.07; Cu -1.14 0.53 -2.05; Cu 0.08 2.32 -0.76; Cu 1.29 0.51 -2.01; Cu -2.15 -1.22 -0.69; Cu 2.33 -1.23 -0.68; Cu -2.35 2.20 -0.74; Cu 2.50 2.20 -0.75; Cu 0.08 -1.22 -3.31; Cu -1.13 -2.96 -2.03; Cu 1.30 -2.97 -2.05; Cu 0.08 2.26 -3.32; Cu -3.57 0.46 -1.93"}}, "in_the_other_searches": {"PBEsol": {"lowest site": {"place": "a hollow of the trough", "nearest_neighbours_A": "1 Cu at 2.35, 4 Cu at 2.39", "size_of_the_adatom's_moment_muB": 1.88}, "saddle of the easiest hop": {"nearest_neighbours_A": "1 Cu at 2.31, 2 Cu at 2.34, 1 Cu at 2.46, 1 Cu at 2.53, 1 Cu at 2.78", "size_of_the_adatom's_moment_muB": 1.81}}, "RPBE": {"lowest site": {"place": "a hollow of the trough", "nearest_neighbours_A": "1 Cu at 2.42, 2 Cu at 2.48, 2 Cu at 2.49", "size_of_the_adatom's_moment_muB": 2.01}, "saddle of the easiest hop": {"place": "a long bridge, in the trough", "nearest_neighbours_A": "2 Cu at 2.36, 2 Cu at 2.53", "size_of_the_adatom's_moment_muB": 2.04}}}, "clean_surface": {"work_function_eV": {"r²SCAN+rVV10": 4.35, "PBEsol": 4.4, "RPBE": 4.12}, "top_layer's_d_band_centre_from_the_Fermi_level_eV": {"r²SCAN+rVV10": {"Cu": -2.53}}}, "free_atom": {"moment_muB": {"r²SCAN+rVV10": 3.0, "PBEsol": 3.0, "RPBE": 3.0}}, "run_times": ["r²SCAN+rVV10 relaxation of a bulk metal in the DFT code (1 atoms): 8 s on 8 vCPUs (AMD EPYC).", "r²SCAN+rVV10 relaxation of a clean slab (84 atoms): 511 s on 16 vCPUs (AMD EPYC).", "search for sites and paths on the learned potential PET-OMat-S v1.0.0 (85 atoms): 209 s on 8 vCPUs (AMD EPYC).", "r²SCAN+rVV10 single points that steer the search in the DFT code, 6 runs (85 atoms): 489 to 1,288 s each on 16 vCPUs (AMD EPYC, AMD EPYC 9755, Intel Xeon, Intel Xeon 6975P-C).", "search for sites and paths on the learned potential PET-OMat-S v1.0.0, corrected to the DFT points so far, 14 runs (85 atoms): 109 to 317 s each on 8 vCPUs (AMD EPYC, Intel Xeon).", "r²SCAN+rVV10 points that settle a minimum, and its search for lower states, in the DFT code, 2 runs (85 atoms): 2,409 to 3,376 s each on 16 vCPUs (AMD EPYC, Intel Xeon).", "r²SCAN+rVV10 points that settle a saddle, and its search for lower states, in the DFT code, 2 runs (85 atoms): 1,174 to 1,299 s each on 16 vCPUs (Intel Xeon).", "r²SCAN+rVV10 single point of a clean slab, with the search for lower states, in the DFT code (84 atoms): 974 s on 16 vCPUs (AMD EPYC).", "r²SCAN+rVV10 states of a free atom in the DFT code (1 atoms): 152 s on 8 vCPUs (AMD EPYC).", "r²SCAN+rVV10 single points for the adatom's vibrations in the DFT code, 2 runs (85 atoms): 2,646 to 3,480 s each on 16 vCPUs (AMD EPYC 9755).", "PBEsol relaxation of a bulk metal in the DFT code (1 atoms): 7 s on 8 vCPUs (AMD EPYC).", "PBEsol relaxation of a clean slab, 2 runs (84 atoms): 38 to 407 s each on 16 vCPUs (Intel Xeon).", "PBEsol single point of a clean slab, with the search for lower states, in the DFT code (84 atoms): 238 s on 16 vCPUs (AMD EPYC).", "PBEsol states of a free atom in the DFT code (1 atoms): 26 s on 8 vCPUs (AMD EPYC).", "PBEsol points that settle a minimum, and its search for lower states, in the DFT code, 2 runs (85 atoms): 1,079 to 1,251 s each on 16 vCPUs (Intel Xeon).", "PBEsol points that settle a saddle, and its search for lower states, in the DFT code, 2 runs (85 atoms): 443 to 2,176 s each on 16 vCPUs (AMD EPYC, Intel Xeon).", "RPBE relaxation of a bulk metal in the DFT code (1 atoms): 6 s on 8 vCPUs (AMD EPYC).", "RPBE relaxation of a clean slab, 2 runs (84 atoms): 22 to 521 s each on 16 vCPUs (AMD EPYC, Intel Xeon).", "RPBE single point of a clean slab, with the search for lower states, in the DFT code (84 atoms): 299 s on 16 vCPUs (AMD EPYC).", "RPBE states of a free atom in the DFT code (1 atoms): 30 s on 8 vCPUs (AMD EPYC).", "RPBE points that settle a minimum, and its search for lower states, in the DFT code, 2 runs (85 atoms): 801 to 883 s each on 16 vCPUs (AMD EPYC, Intel Xeon).", "RPBE points that settle a saddle, and its search for lower states, in the DFT code, 2 runs (85 atoms): 653 to 760 s each on 16 vCPUs (AMD EPYC, Intel Xeon).", "r²SCAN+rVV10 points that settle a minimum, and its search for lower states, in the DFT code (85 atoms): 55 s on one H100.", "r²SCAN+rVV10 points that settle a saddle, and its search for lower states, in the DFT code (85 atoms): 72 s on one H100.", "PBEsol points that settle a saddle, and its search for lower states, in the DFT code (85 atoms): 40 s on one H100.", "PBEsol single points that steer the search in the DFT code (85 atoms): 25 s on one H100.", "PBEsol points that settle a minimum, and its search for lower states, in the DFT code (85 atoms): 35 s on one H100.", "RPBE points that settle a saddle, and its search for lower states, in the DFT code, 2 runs (85 atoms): 53 to 66 s each on one H100.", "RPBE single points that steer the search in the DFT code, 2 runs (85 atoms): 22 to 25 s each on one H100.", "RPBE points that settle a minimum, and its search for lower states, in the DFT code (85 atoms): 43 s on one H100."]}